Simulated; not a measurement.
{"formula": "BiCdS2Br", "space_group": "C2/m", "property": "infrared spectrum", "method": {"name": "r²SCAN, from the harmonic vibrations at Γ and the Born charges", "program": "dft", "known_error": "In our tests of r²SCAN on 200 measured infrared and Raman lines of 41 crystals, half of the frequencies were within 1.6% and nine in ten within 7%, soft ones worst, but no intensity was compared with a measurement."}, "notes": ["By symmetry, the optical modes are 8Ag + 4Bg, seen in Raman spectra alone; and 5Au + 10Bu, seen in infrared spectra alone.", "Only a few kinds of bond are examined in naming a mode's motion, so it may also stretch others.", "The lines are at their harmonic, transverse frequencies. Stability away from Γ wasn't calculated. Intensities are areas, averaged over directions and for a mole of the formula as it's written. A relative one has the largest as 100, and is null where symmetry forbids the line. Brackets give the direction of the field that is absorbed. Only the main shares of the kinetic energy are given.", "The values leave out spin–orbit coupling.", "The remaining notes are on the crystal's structure and ground state.", "Without spin–orbit coupling, the gap in r²SCAN of a compound of Pb, Bi or Po can be far wider than the real one, as it is in PbTe and Bi₂Te₃.", "With spin–orbit coupling a gap in r²SCAN is usually too narrow, so it needn't be nearer the real one than the gap without."], "structure": {"cell": {"a": 13.073, "b": 4.03, "c": 9.656, "beta": 91.58}, "sites": [["Bi", "4i", 0.283, 0, 0.1941], ["Cd", "2a", 0, 0, 0], ["Cd", "2c", 0, 0, 0.5], ["S", "4i", 0.0812, 0, 0.7564], ["S", "4i", 0.3563, 0, 0.9464], ["Br", "4i", 0.3625, 0, 0.57]], "relaxed_in": "r²SCAN", "starting_structure": "a measured one from the Crystallography Open Database"}, "values": {"infrared_active_lines": 15, "strongest_line_cm-1": 107, "its_intensity_km_per_mol": 597, "total_intensity_km_per_mol": 2024, "highest_polar_longitudinal_frequency_cm-1": 307, "lines": [{"frequency_cm-1": 31, "symmetry": "Bg", "relative_intensity": null, "raman_active": true, "kinetic_energy": "Bi 97%"}, {"frequency_cm-1": 37, "symmetry": "Au (∥ b)", "relative_intensity": 8, "raman_active": false, "kinetic_energy": "Cd 41%, Br 32%, Bi 27%"}, {"frequency_cm-1": 48, "symmetry": "Bu (⊥ b)", "relative_intensity": 5, "raman_active": false, "kinetic_energy": "Br 52%, Cd 34%"}, {"frequency_cm-1": 58, "symmetry": "Bu (⊥ b)", "relative_intensity": 10, "raman_active": false, "kinetic_energy": "Bi 43%, Br 39%"}, {"frequency_cm-1": 61, "symmetry": "Au (∥ b)", "relative_intensity": 0, "raman_active": false, "kinetic_energy": "Cd 79%, Bi 19%"}, {"frequency_cm-1": 61, "symmetry": "Ag", "relative_intensity": null, "raman_active": true, "kinetic_energy": "Bi 54%, Br 38%"}, {"frequency_cm-1": 73, "symmetry": "Bu (⊥ b)", "relative_intensity": 7, "raman_active": false, "kinetic_energy": "Cd 57%, Br 32%"}, {"frequency_cm-1": 75, "symmetry": "Ag", "relative_intensity": null, "raman_active": true, "kinetic_energy": "Br 58%, Bi 40%"}, {"frequency_cm-1": 83, "symmetry": "Ag", "relative_intensity": null, "raman_active": true, "kinetic_energy": "Bi 88%"}, {"frequency_cm-1": 88, "symmetry": "Bg", "relative_intensity": null, "raman_active": true, "kinetic_energy": "Br 100%"}, {"frequency_cm-1": 89, "symmetry": "Bu (⊥ b)", "relative_intensity": 3, "raman_active": false, "kinetic_energy": "Cd 89%"}, {"frequency_cm-1": 107, "symmetry": "Au (∥ b)", "relative_intensity": 100, "raman_active": false, "kinetic_energy": "Cd 44%, S 27%, Br 25%"}, {"frequency_cm-1": 123, "symmetry": "Bu (⊥ b)", "relative_intensity": 28, "raman_active": false, "kinetic_energy": "Cd 70%, S 23%", "motion": "stretches Cd–S"}, {"frequency_cm-1": 126, "symmetry": "Au (∥ b)", "relative_intensity": 58, "raman_active": false, "kinetic_energy": "S 59%, Br 25%", "motion": "stretches Bi–S and Cd–S"}, {"frequency_cm-1": 128, "symmetry": "Ag", "relative_intensity": null, "raman_active": true, "kinetic_energy": "Br 95%"}, {"frequency_cm-1": 131, "symmetry": "Bu (⊥ b)", "relative_intensity": 24, "raman_active": false, "kinetic_energy": "Cd 61%, Br 37%"}, {"frequency_cm-1": 175, "symmetry": "Ag", "relative_intensity": null, "raman_active": true, "kinetic_energy": "S 95%", "motion": "stretches Cd–S and Bi–S"}, {"frequency_cm-1": 176, "symmetry": "Bu (⊥ b)", "relative_intensity": 33, "raman_active": false, "kinetic_energy": "S 63%, Bi 22%", "motion": "stretches Bi–S"}, {"frequency_cm-1": 178, "symmetry": "Bg", "relative_intensity": null, "raman_active": true, "kinetic_energy": "S 100%", "motion": "stretches Bi–S and Cd–S"}, {"frequency_cm-1": 220, "symmetry": "Bg", "relative_intensity": null, "raman_active": true, "kinetic_energy": "S 97%", "motion": "stretches Bi–S"}, {"frequency_cm-1": 228, "symmetry": "Au (∥ b)", "relative_intensity": 8, "raman_active": false, "kinetic_energy": "S 98%", "motion": "stretches Bi–S"}, {"frequency_cm-1": 253, "symmetry": "Bu (⊥ b)", "relative_intensity": 14, "raman_active": false, "kinetic_energy": "S 92%", "motion": "stretches Bi–S and Cd–S"}, {"frequency_cm-1": 263, "symmetry": "Ag", "relative_intensity": null, "raman_active": true, "kinetic_energy": "S 97%", "motion": "stretches Bi–S"}, {"frequency_cm-1": 272, "symmetry": "Bu (⊥ b)", "relative_intensity": 40, "raman_active": false, "kinetic_energy": "S 86%", "motion": "stretches Cd–S"}, {"frequency_cm-1": 282, "symmetry": "Ag", "relative_intensity": null, "raman_active": true, "kinetic_energy": "S 96%", "motion": "stretches Cd–S"}, {"frequency_cm-1": 287, "symmetry": "Ag", "relative_intensity": null, "raman_active": true, "kinetic_energy": "S 94%", "motion": "stretches Bi–S"}, {"frequency_cm-1": 303, "symmetry": "Bu (⊥ b)", "relative_intensity": 2, "raman_active": false, "kinetic_energy": "S 93%", "motion": "stretches Bi–S"}]}, "ground_state": {"method": "r²SCAN", "program": "dft", "energy_above_hull_meV_per_atom": 0, "magnetic_order": "none"}, "notes_on_the_results": {"notes": ["The Born charges, as means over directions and each element's atoms, are 4.18 for Bi, 2.93 for Cd, −2.65 for S and −1.82 for Br. A line's dipole needn't follow from the mean Born charges, since their principal values run from 2.79 to 6.02 for Bi, from 1.46 to 4.07 for Cd, from −3.69 to −1.54 for S and from −2.24 to −1.39 for Br."]}, "run_times": {"this_property": ["r²SCAN DFPT Γ-point phonons, permittivity and Born charges with their ground state (10 atoms, 60 k-points, further k-points of its own for the field's response): 53 s on 16 vCPUs (AMD EPYC)."]}}